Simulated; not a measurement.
{"formula": "Zr3TcHg2", "space_group": "P4/mmm", "property": "electric field gradients and quadrupole couplings", "method": {"name": "r²SCAN", "program": "dft", "known_error": "These runs use the DFT code's usual PAW data, as the ground state did."}, "notes": ["The gradients are for atoms at rest. Vzz is the tensor's principal value of largest size. A coupling is the size of eQVzz/h, for the isotope's tabulated quadrupole moment Q (Stone, IAEA, INDC(NDS)-0833, 2021). A site's number counts its element's sites in the structure's order.", "Spin–orbit coupling is left out, which can move the gradients at and beside Hg. In our tests it moved some heavy elements' by next to nothing, and Bi's in Bi₂Se₃ by over half.", "We haven't compared a gradient at Hg with measurement, so the known error doesn't cover it.", "The gradients are those of the magnetic state, whose order, uneven filling of the orbitals or slight distortion can give a site a gradient or an asymmetry that the structure's symmetry forbids. Where it makes a site's atoms differ, the largest is given. An NQR line leaves out the hyperfine field of that order, which would split it."], "caution": "Some of these results are doubtful; see the notes after them.", "structure": {"cell": {"a": 3.354, "c": 10.828}, "sites": [["Zr", "1a", 0, 0, 0], ["Zr", "2g", 0, 0, 0.3567], ["Tc", "1d", 0.5, 0.5, 0.5], ["Hg", "2h", 0.5, 0.5, 0.178]], "relaxed_in": "r²SCAN", "starting_structure": "a guess, made by putting other elements into another crystal's structure, and relaxing or resizing it with learned potentials"}, "values": {"sites": {"Zr1": {"Vzz_1e21_V_per_m2": 3.9, "asymmetry": 0.14, "isotope": "91Zr", "quadrupole_coupling_size_MHz": 16.6, "highest_NQR_line_MHz": 4.96}, "Zr2": {"Vzz_1e21_V_per_m2": 2.76, "asymmetry": 0.01, "isotope": "91Zr", "quadrupole_coupling_size_MHz": 11.7, "highest_NQR_line_MHz": 3.52}, "Tc": {"Vzz_1e21_V_per_m2": 5.76, "asymmetry": 0.05, "isotope": "99Tc", "quadrupole_coupling_size_MHz": 18.0, "highest_NQR_line_MHz": 2.99}, "Hg": {"Vzz_1e21_V_per_m2": -9.47, "asymmetry": 0.16, "Vzz_axis": "along c", "isotope": "201Hg", "quadrupole_coupling_size_MHz": 88.6, "highest_NQR_line_MHz": 44.5}}}, "ground_state": {"method": "r²SCAN", "program": "dft", "energy_above_hull_meV_per_atom": 0, "magnetic_order": "antiferromagnetic", "kind_of_order_is_decided_in_this_method": false}, "notes_on_the_results": {"notes": ["At Zr1, Zr2 and Tc, a coarser mesh of k-points may change the gradient by up to a quarter, or by 0.04 × 10²¹ V/m² where it is small.", "The remaining notes are on the crystal's structure and ground state.", "The magnetic order is undecided, since the lowest states are too close to rank with confidence. DFT often gives a metal weak moments that the real one lacks, so this one's may not be real.", "We don't give the band gap with spin–orbit coupling, which is in doubt."]}, "run_times": {"this_property": ["r²SCAN single point with electric field gradients (12 atoms, 800 k-points, spin-polarised): 2.6 min on 16 vCPUs (Intel Xeon).", "r²SCAN single point with electric field gradients on a coarser k-mesh as a check (12 atoms, 384 k-points, spin-polarised): 2.9 min on 4 vCPUs (Intel Xeon).", "Together these used 53 vCPU-minutes."]}}